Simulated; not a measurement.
{"formula": "LiGdYbS3", "space_group": "C2/m", "property": "band gap", "method": {"name": "HSE06, without phonons or spin–orbit coupling", "program": "dft", "known_error": "In our tests on two compounds of divalent ytterbium, HSE06's gap without spin–orbit coupling was 0.3 and 0.85 eV narrower than the measured one."}, "notes": ["HSE06 with spin–orbit coupling isn't set up here for magnets.", "Spin–orbit coupling, which is left out, may change this gap.", "Coordinates of k are in the reciprocal axes of the conventional cell.", "The remaining notes are on the crystal's structure and ground state.", "r²SCAN binds trivalent Yb too weakly, by about 0.6 eV for each Yb atom beyond its usual error, and divalent YbCl₂ by 0.4, in our tests against measurement.", "r²SCAN can choose the wrong magnetic order in a metal."], "caution": "The crystal's structure or ground state is in some doubt; see the notes after the results.", "structure": {"cell": {"a": 16.822, "b": 3.837, "c": 8.022, "beta": 104.11}, "sites": [["Li", "4i", -0.0032, 0, 0.6978], ["Gd", "4i", 0.3334, 0, 0.4038], ["Yb", "4i", 0.3673, 0, 0.9332], ["S", "2a", 0, 0, 0], ["S", "2d", 0, 0.5, 0.5], ["S", "4i", 0.1651, 0, 0.344], ["S", "4i", 0.177, 0, 0.8406]], "relaxed_in": "r²SCAN", "starting_structure": "a calculated one from the Open Quantum Materials Database"}, "values": {"band_gap_eV": 0.62, "gap_type": "indirect, but nearly direct", "valence_top_at": "Γ", "conduction_bottom_at": "zone-boundary point k = (1, 0, 0)", "least_direct_gap_eV": 0.64, "least_direct_gap_at": "zone-boundary point k = (1, 0, 0)", "band_gap_with_spin_orbit_eV": null}, "ground_state": {"method": "r²SCAN", "program": "dft", "energy_above_hull_meV_per_atom": 41, "band_gap_eV": 0.0, "band_gap_with_spin_orbit_eV": 0.0, "magnetic_order": "antiferromagnetic", "kind_of_order_is_decided_in_this_method": false}, "notes_on_the_results": {"notes": ["The structure was relaxed as a metal's, since r²SCAN leaves it no gap.", "The remaining notes are on the crystal's structure and ground state.", "The magnetic order is undecided, since the lowest states are too close to rank with confidence.", "r²SCAN puts ytterbium's filled 4f states too high, which often closes a gap. In that functional the crystal's electrons nearly fill whole bands, so the real one may well be a semiconductor.", "Spin–orbit coupling takes the ground state's density of states at the Fermi level from 0.39 to 1.88 per eV per atom. So large a change may come from a sharp peak, and is then unreliable."]}, "run_times": {"this_property": ["HSE06 single point with band energies, 2 runs (12 atoms, 80 k-points, spin-polarised): 11 min (bands at 6 k-points) and 18 min (bands at 5 k-points) on 16 vCPUs (Intel Xeon).", "HSE06 single point with band energies (12 atoms, 80 k-points, bands at 6 k-points, spin-polarised): 8.3 min on 32 vCPUs (Intel Xeon).", "PBEsol+U single point, 2 runs (12 atoms, 15 k-points, spin-polarised): 48 s to 3.2 min each on 4 vCPUs (Intel Xeon).", "PBEsol+U search for the lowest filling of the orbitals (12 atoms, 15 k-points, spin-polarised, light settings): 22 s on 4 vCPUs (Intel Xeon).", "HSE06 single point with band energies, with its SCF unconverged (12 atoms, 80 k-points, bands at 6 k-points, spin-polarised): 98 s on 32 vCPUs (Intel Xeon).", "Together these used 13 vCPU-hours."]}}